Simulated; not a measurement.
{"formula": "BiMgVO5", "space_group": "P2_1/c", "property": "surface energy and band edges", "of": {"face": "(0 1 0)", "termination": "O, with O at 1.31 Å beneath it as cut"}, "method": {"name": "r²SCAN on a slab, with HSE06 for the band edges that are marked so", "program": "dft", "known_error": "In our tests on ten faces, ionisation energies were on average 0.4 eV off in HSE06 and 0.8 in r²SCAN, and up to 1.1 and 1.7 too low (MgO), and seven faces' affinities 0.3 and 0.4 eV off on average, and up to 0.9 and 1.2; the surface energy is untested."}, "notes": ["The band edges are the crystal's own, and leave out the face's states in the gap.", "The cut isn't flat, but goes round some atoms.", "The slab is bare and stoichiometric. A learned potential (PET-OMat) chose its cut and starting positions, from which r²SCAN relaxed it, with its middle held. A reconstruction may have been missed.", "The remaining notes are on the crystal's structure and ground state.", "With spin–orbit coupling a gap in r²SCAN is usually too narrow, so it needn't be nearer the real one than the gap without."], "caution": "The crystal's structure or ground state is in some doubt; see the notes after the results.", "values": {"surface_energy_J_per_m2": 0.73, "ionisation_energy_eV": 8.17, "electron_affinity_eV": 4.7, "ionisation_energy_hse06_eV": 8.68, "electron_affinity_hse06_eV": 4.28, "gap_at_face_eV": 2.91, "filled_surface_states_above_valence_top_eV": 0.35, "empty_surface_states_below_conduction_bottom_eV": 0.21, "tensile_surface_stress_averaged_over_directions_N_per_m": -0.2, "outer_atoms_move_out_from_slab_middle_A": {"O": -0.28}}, "structure": {"cell": {"a": 5.31, "b": 11.605, "c": 7.847, "beta": 113.03}, "sites": [["Bi", "4e", 0.0656, 0.0947, 0.1796], ["Mg", "4e", 0.4491, 0.079, 0.8236], ["V", "4e", 0.1897, 0.6492, 0.9732], ["O", "4e", 0.1493, 0.1729, 0.6311], ["O", "4e", 0.2373, 0.0261, 0.9837], ["O", "4e", 0.2569, 0.5731, 0.1741], ["O", "4e", 0.2958, 0.5699, 0.8261], ["O", "4e", 0.3261, 0.7145, 0.5155]], "relaxed_in": "r²SCAN", "starting_structure": "a calculated one from the Materials Project", "slab": {"atoms": 64, "thickness_A": 23.2, "surface_cell": {"a": 5.31, "b": 7.56, "gamma": 72.8}}}, "ground_state": {"method": "r²SCAN", "program": "dft", "energy_above_hull_meV_per_atom": 0, "magnetic_order": "none"}, "notes_on_the_results": {"notes": ["The cut breaks 5.2 Bi–O (2.47 Å) and 5.2 Mg–O (2.08 Å) bonds per nm², besides 5.2 Bi–O (2.78 Å) contacts, for the two new faces together.", "The values leave out spin–orbit coupling, which takes the crystal's gap from 3.47 to 3.36 eV, and can move both band edges.", "The remaining notes are on the crystal's structure and ground state.", "Learned potentials relaxed some other structures of this formula and put them higher, and DFT didn't calculate them, so one may still be lower.", "The ground state's band edges weren't searched for again with spin–orbit coupling, so its gap with that may be too wide.", "Without spin–orbit coupling, a wide gap in r²SCAN of an oxide of Bi is typically within about 10% of the measured edge of absorption."]}, "run_times": {"this_property": ["The learned potential PET-OMat, first guess at the structure, which DFT may not use (32 atoms): 9 s on 4 vCPUs (AMD EPYC).", "The learned potential PET-OMat, screening and relaxations of candidate slabs, 3 runs (at most 128 atoms): from 82 s (1 face) to 20 min (15 faces) on 16 vCPUs, summing to 24 min.", "r²SCAN relaxation in a fixed cell, 8 runs (cell with vacuum): from 25 s (64 atoms, 12 k-points, 6 steps) to 2.8 min (160 atoms, 4 k-points, 7 steps) on 16 vCPUs, summing to 10 min.", "r²SCAN single point, 10 runs (cell with vacuum): from 21 s (96 atoms, 4 k-points) to 97 s (128 atoms, 6 k-points) on 16 vCPUs, summing to 9.0 min.", "r²SCAN single point, 5 runs (32 atoms): from 28 s (6 k-points, cell with vacuum) to 43 s (12 k-points, cell with vacuum) on 4 vCPUs (Intel Xeon), summing to 2.9 min.", "r²SCAN single point with band energies, 4 runs (cell with vacuum): from 70 s (64 atoms, 12 k-points, bands at 29 k-points) to 4.1 min (160 atoms, 4 k-points, bands at 12 k-points) on 16 vCPUs, summing to 8.6 min.", "r²SCAN single point with band energies, 2 runs (32 atoms, bands at 1 k-point): 18 s (12 k-points) and 25 s (24 k-points) on 4 vCPUs (Intel Xeon).", "HSE06 single point with band energies (32 atoms, 12 k-points, bands at 5 k-points): 41 s on 16 vCPUs (AMD EPYC).", "HSE06 single point, 4 runs (cell with vacuum): from 2.3 min (32 atoms, 6 k-points) to 7.1 min (96 atoms, 4 k-points) on 16 vCPUs (Intel Xeon), summing to 20 min.", "Together these used 20 vCPU-hours.", "These runs were for 4 cuts of its faces together."]}}